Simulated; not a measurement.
{"title": "On bare monoclinic ZrO₂(-111), SiF₄ hands one F to one Zr atom, while the rest of it bonds to an O atom", "sort": "barrier of a ligand's transfer to an oxide", "process": "A model of a step in thermal atomic layer etching. Materials and reagents are varied systematically, so this pair needn't be a known or workable etch.", "equation": "O* + SiF₄ → O–SiF₃* + F*", "notation": "A star marks what is bound to the surface. Each gas is the one written molecule, though some would condense or form dimers, as those of Al and Ga do strongly.", "surface": "bare monoclinic ZrO₂(-111). The reacting atom is one of the top Zr atoms, chosen for its low coordination. It starts with 6 O as neighbours. Only paths that hand the ligand to that atom were searched.", "series": [{"series": "On oxides, SiF₄ hands one F to a metal atom, while the rest of it bonds to an O atom", "what_changes": "the surface", "here": "bare monoclinic ZrO₂(-111)"}, {"series": "On bare monoclinic ZrO₂(-111), a reagent hands one F to one Zr atom, while the rest of it bonds to an O atom", "what_changes": "the reagent", "here": "SiF₄"}, {"series": "On bare monoclinic ZrO₂(-111), MF₄ hands one F to one Zr atom, while the rest of it bonds to an O atom", "what_changes": "the central atom M", "here": "Si"}], "method": {"slab": "The slab was cut from the bulk crystal, with 3 trilayers, of which the lowest is held. Its back is bare and relaxed. For this record DFT relaxed all but the 36 held atoms of the slab's 108 (Zr₃₆O₇₂), in a periodic cell of 11.97 by 12.18 Å at 114° (1.33 nm²) that is 27.5 Å high.", "dft": "Plane-wave PAW DFT, with a cutoff of 570 eV (around which the plane waves fade out), the Γ point alone, Gaussian smearing of 0.02 eV and a dipole correction. Each gas is one molecule in a box, at the same cutoff. Structures were converged on r²SCAN+rVV10's own forces, to 0.03 eV/Å unless a doubt says otherwise, by our optimiser, in which a learned potential only chooses the next point. Each energy is then a single point with a search for lower electronic states, magnetic ones included. The values in HSE06-D3(BJ), rev-vdW-DF2, RPBE and ωB97M-V are such single points on r²SCAN+rVV10's structures, and not those methods' own minima or saddles. RPBE has no dispersion term, so can put a state that dispersion binds, as it does a large adsorbed molecule, far too high.", "search": "Paths were searched with the potential PET-MAD (PET-MAD-S 1.6, learned from r²SCAN without spin), with D3(BJ) added. From 32 choices of reacting atoms it relaxed 224 poses with the bonds half made, tried to climb from 33 of them to saddles, and drove the bonds from 20 other starts, and found 25 paths, repeats included. The choices were of these sorts: Si goes to a bridging O of the same Zr atom; Si goes to a bridging O that isn't bonded to that Zr atom. 5 of the lowest paths were then tried in DFT. The record gives one that runs downhill from the gas if there is one, and otherwise the lowest, preferring those without side reactions. Each saddle has a negative curvature in DFT, and was followed down on both sides. A lower path, or another reaction altogether, may exist. The chosen path began with the reagent's centre already on the anion, so DFT also sought the way there, by drawing that bond apart.", "zero_point_terms": "They are harmonic, from the vibrations of 13 atoms at and around the reacting bonds, with all the others held.", "warnings": "The optimiser's points go through the program's interface for dynamics, which can warn of a trajectory's energy whenever the search jumps to an unrelated structure. A real change of electronic state at a given structure shows against its single point, and is then listed as a doubt."}, "known_errors": ["This sort of step hasn't been checked against measurements on surfaces.", "A search with twice the effort and another seed led DFT to a highest saddle or a product over 0.1 eV lower in 8 of 28 repeated cases (by up to 1.19 eV), and to another sort of outcome in 3. On bare oxides alone, it found a lower one in 4 of 7. A finer k-mesh changed 14 cases' energies by 0.003 eV on average (0.4% of their mean size), and by at most 0.01.", "Molecules and crystals passed our check of the changes between like cases, against measured or tabulated enthalpies, which include the vibrations that these energies lack. r²SCAN+rVV10's mean errors, with their shares of the enthalpies' mean size, were 0.17 eV (5%) for 19 sublimations of halides, 0.10 eV (9%) for 13 gaseous dimers and adducts, 0.31 eV (33%) for 9 gas reactions that each exchange two to four F for Cl (half of it from InF₃ alone) and 0.33 eV (35%) for 4 reactions that form gaseous acetylacetonates. In the first two groups its values mostly lie above the enthalpies. On r²SCAN+rVV10's structures the four shares were 4, 8, 50 and 52% in HSE06-D3(BJ); 11, 10, 39 and 46% in rev-vdW-DF2; 43, 42, 41 and 53% in RPBE; 4, 5, 35 and 24% in ωB97M-V.", "Energies are electronic ones, extrapolated to no smearing, with no zero-point, thermal or entropy terms and no spin–orbit coupling. They hold for this slab and coverage, and the slab's size wasn't varied for this case.", "Products in which the halogen has also taken the site of one of the surface's O weren't sought, so the series leave out the few that turned up. "], "doubts": ["Some of these results are doubtful; see the notes after them."], "reacting_bonds": {"site_and_mechanism": "Si goes to a bridging O of the same Zr atom", "bonds_to_form": ["F111–Zr99", "Si109–O106"], "bonds_to_break": ["Si109–F111"], "bonds_free_to_break_or_stay": ["O106–Zr99"]}, "outcome": "Two saddles were found on the path.", "values": [{"quantity": "barrier, for a later part of the step", "definition": "The energy of saddle 1 less that of the path's start. It's the path's largest rise from a minimum to a later saddle.", "eV": {"r²SCAN+rVV10": 0.13, "HSE06-D3(BJ)": 0.11, "rev-vdW-DF2": 0.08, "RPBE": -0.02, "ωB97M-V": 0.12}, "agreement": "The slab's 4 methods with dispersion span 0.05 eV, or 38% of r²SCAN+rVV10's value.", "zero_point_term_to_add_eV": {"r²SCAN+rVV10": -0.02}}, {"quantity": "saddle's energy from the gas, for a later part of the step", "definition": "The energy of saddle 1 less that of the reactants apart. It's negative where the saddle lies below the gas's level.", "eV": {"r²SCAN+rVV10": -1.87, "HSE06-D3(BJ)": -1.86, "rev-vdW-DF2": -1.5, "RPBE": -0.48, "ωB97M-V": -1.96}, "agreement": "The slab's 4 methods with dispersion agree on the sign, and span 0.46 eV, or 25% of r²SCAN+rVV10's value. RPBE, without dispersion, has the same sign as r²SCAN+rVV10.", "zero_point_term_to_add_eV": {"r²SCAN+rVV10": 0.03}}, {"quantity": "reverse barrier, for a part of the step", "definition": "The energy of saddle 1 less that of the path's end. It's the largest such rise on the way back from the path's end.", "eV": {"r²SCAN+rVV10": 0.24, "HSE06-D3(BJ)": 0.26, "rev-vdW-DF2": 0.26, "RPBE": 0.3, "ωB97M-V": 0.24}, "agreement": "The slab's 4 methods with dispersion span 0.02 eV, or 8% of r²SCAN+rVV10's value.", "zero_point_term_to_add_eV": {"r²SCAN+rVV10": 0.0}}, {"quantity": "adsorption energy", "definition": "The energy of the path's start less that of the reactants apart. It's negative where the gas binds. That state is a chemically bound adduct, with Si109–O106 formed. Only places near the reacting sites were searched.", "eV": {"r²SCAN+rVV10": -2.0, "HSE06-D3(BJ)": -1.97, "rev-vdW-DF2": -1.58, "RPBE": -0.46, "ωB97M-V": -2.09}, "agreement": "The slab's 4 methods with dispersion agree on the sign, and span 0.51 eV, or 25% of r²SCAN+rVV10's value. RPBE, without dispersion, has the same sign as r²SCAN+rVV10.", "zero_point_term_to_add_eV": {"r²SCAN+rVV10": 0.05}}, {"quantity": "reaction energy", "definition": "The energy of the path's end less that of the reactants apart. It's negative where the step releases energy. The product is the minimum in which this path ends, and may not be the lowest.", "eV": {"r²SCAN+rVV10": -2.12, "HSE06-D3(BJ)": -2.13, "rev-vdW-DF2": -1.75, "RPBE": -0.78, "ωB97M-V": -2.2}, "agreement": "The slab's 4 methods with dispersion agree on the sign, and span 0.45 eV, or 21% of r²SCAN+rVV10's value. RPBE, without dispersion, has the same sign as r²SCAN+rVV10.", "zero_point_term_to_add_eV": {"r²SCAN+rVV10": 0.04}}, {"quantity": "reaction energy to the lowest product found", "definition": "The same equation's energy, to a product that DFT relaxed from a given start, which came from a separate calculation of this gas's adsorption anywhere on this face. No path to that product is given. This case's series take this value. Its route or site: Si goes to a bridging O of the same Zr atom. In it Zr99 is bonded to O75, O78, O96, O105, O102 and O106; O106 is bonded to Si109, Zr82 and Zr99; Si109 is bonded to F113, F110, O106 and F111; F112 is bonded to Zr90 and Zr82. In that product the ligand is mainly on another metal atom than the reacting one.", "eV": {"r²SCAN+rVV10": -2.36, "HSE06-D3(BJ)": -2.24, "rev-vdW-DF2": -1.96, "RPBE": -0.86, "ωB97M-V": -2.46}, "agreement": "The slab's 4 methods with dispersion agree on the sign, and span 0.50 eV, or 21% of r²SCAN+rVV10's value. RPBE, without dispersion, has the same sign as r²SCAN+rVV10."}], "rate_constants": {"about": "log₁₀ of rates in s⁻¹ over one saddle at one site, by harmonic transition-state theory. Each takes its method's energies, and r²SCAN+rVV10's quantum vibrations of the atoms that the zero-point terms cover, with those under 50 cm⁻¹ raised to that. The spread is that of the methods with dispersion. It isn't the whole error, since tunnelling, other paths, anharmonic motion and the other atoms' entropy are left out. None is given where a barrier is too low for the theory, or from a molecule that the method binds by under 3kT. They haven't been checked against measurements, and aren't rates of growth or etching.", "tables": [{"of": "From the path's start over saddle 1. The molecule can desorb instead, so this doesn't rank gases by how readily they react. That saddle is only a later part's, and an earlier one may lie higher.", "rates": [{"celsius": 150, "log10_per_second": {"r²SCAN+rVV10": 11.6, "HSE06-D3(BJ)": 11.9, "rev-vdW-DF2": null, "RPBE": null, "ωB97M-V": 11.7}}, {"celsius": 250, "log10_per_second": {"r²SCAN+rVV10": 11.9, "HSE06-D3(BJ)": null, "rev-vdW-DF2": null, "RPBE": null, "ωB97M-V": 12.0}}, {"celsius": 350, "log10_per_second": {"r²SCAN+rVV10": 12.1, "HSE06-D3(BJ)": null, "rev-vdW-DF2": null, "RPBE": null, "ωB97M-V": 12.2}}]}, {"of": "Backwards from the path's end over saddle 1. That saddle is only a later part's, and an earlier one may lie higher.", "rates": [{"celsius": 150, "log10_per_second": {"r²SCAN+rVV10": 9.4, "HSE06-D3(BJ)": 9.2, "rev-vdW-DF2": 9.2, "RPBE": 8.7, "ωB97M-V": 9.4}, "spread_in_decades": 0.2}, {"celsius": 250, "log10_per_second": {"r²SCAN+rVV10": 9.9, "HSE06-D3(BJ)": 9.8, "rev-vdW-DF2": 9.8, "RPBE": 9.4, "ωB97M-V": 10.0}, "spread_in_decades": 0.2}, {"celsius": 350, "log10_per_second": {"r²SCAN+rVV10": 10.3, "HSE06-D3(BJ)": 10.2, "rev-vdW-DF2": 10.2, "RPBE": 9.8, "ωB97M-V": 10.3}, "spread_in_decades": 0.1}]}]}, "notes": ["Where two minima follow each other on the path, the saddle between them wasn't located. They can differ in conformation or in bonding.", "In the potential, 3 of the 25 paths that were found reached the product with no saddle."], "states": {"about": "All of these are r²SCAN+rVV10's, unless a key names another method. An atom's number is its place in the cell, and a bonded neighbour is any atom within about 1.3 times the sum of the covalent radii, which at a saddle can be a mere contact. Energies count from the surface before the step, with any arriving gas far away. An imaginary wavenumber is from DFT's curvature along a direction that the optimiser's model gave, so its size is a lower limit. A slab's gap and edges are those of the whole thin slab at its k-points, surface states and underside included, so they aren't the material's own. Where a molecule has no bound empty level, its LUMO is a state of its box. The dipole is the whole cell's, and is positive where its positive end is on top.", "in_order": [{"state": "the surface before the step", "is": "a minimum", "lengths_Å": {"O106–Zr99": 1.98}, "bonded_neighbours_Å": {"Zr99": "O106 1.98, O75 2.00, O96 2.13, O78 2.26, O105 2.27, O102 2.28", "O106": "Zr82 1.98, Zr99 1.98"}, "bader_charges_e": {"Zr99": 2.65, "O106": -1.21}, "gap_eV": {"r²SCAN+rVV10": 4.17, "HSE06-D3(BJ)": 5.26}, "band_edges_from_the_vacuum_eV": {"r²SCAN+rVV10": {"highest_filled": -6.88, "lowest_empty": -2.71}, "HSE06-D3(BJ)": {"highest_filled": -7.57, "lowest_empty": -2.31}}, "dipole_e_Å": 0.0}, {"state": "the arriving gas", "is": "a molecule of SiF₄", "lengths_Å": {"Si109–F111": 1.56}, "bonded_neighbours_Å": {"Si109": "F113 1.56, F111 1.56, F112 1.56, F110 1.56", "F111": "Si109 1.56"}, "bader_charges_e": {"Si109": 3.4, "F111": -0.85}, "homo_lumo_gap_eV": {"r²SCAN+rVV10": 10.54, "HSE06-D3(BJ)": 11.55}}, {"state": "the path's start", "is": "a minimum", "energy_eV": -2.0, "lengths_Å": {"F111–Zr99": 2.22, "Si109–O106": 1.64, "Si109–F111": 1.8, "O106–Zr99": 2.26}, "bonded_neighbours_Å": {"Zr99": "O96 2.05, O75 2.07, O78 2.16, O105 2.22, O106 2.26, O102 2.28, F111 2.22", "O106": "Si109 1.64, Zr82 2.12, Zr99 2.26", "Si109": "F112 1.58, F110 1.63, F113 1.67, F111 1.80, O106 1.64", "F111": "Si109 1.80, Zr99 2.22"}, "bader_charges_e": {"Zr99": 2.71, "O106": -1.52, "Si109": 3.38, "F111": -0.83, "sum over the atoms from the gas": -0.04}, "gap_eV": {"r²SCAN+rVV10": 4.18, "HSE06-D3(BJ)": 5.27}, "dipole_e_Å": -0.49, "other_bonds_since_the_reactants": "Zr88–F113 formed"}, {"state": "saddle 1", "is": "a saddle", "energy_eV": -1.87, "lengths_Å": {"F111–Zr99": 2.02, "Si109–O106": 1.6, "Si109–F111": 2.27, "O106–Zr99": 2.35}, "angles_deg": {"Si109–F111–Zr99": 100, "O106–Zr99–F111": 66, "F111–Si109–O106": 74, "Zr99–O106–Si109": 111}, "imaginary_wavenumber_per_cm": 135, "bonded_neighbours_Å": {"Zr99": "F111 2.02, O96 2.06, O75 2.12, O78 2.17, O105 2.23, O102 2.29, O106 2.35", "O106": "Si109 1.60, Zr82 2.12, Zr99 2.35", "Si109": "F112 1.56, F110 1.60, F113 1.62, F111 2.27, O106 1.60", "F111": "Zr99 2.02, Si109 2.27"}, "bader_charges_e": {"Zr99": 2.73, "O106": -1.54, "Si109": 3.37, "F111": -0.76, "sum over the atoms from the gas": 0.02}, "gap_eV": {"r²SCAN+rVV10": 4.18, "HSE06-D3(BJ)": 5.27}, "dipole_e_Å": -0.44, "other_bonds_since_the_reactants": "Zr88–F113 formed"}, {"state": "intermediate 1", "is": "a minimum", "energy_eV": -1.99, "lengths_Å": {"F111–Zr99": 1.93, "Si109–O106": 1.58, "Si109–F111": 3.04, "O106–Zr99": 2.41}, "other_bonds_since_the_reactants": "Zr88–F113 formed"}, {"state": "saddle 2", "is": "a saddle", "energy_eV": -1.92, "lengths_Å": {"F111–Zr99": 1.94, "Si109–O106": 1.6, "Si109–F111": 2.77, "O106–Zr99": 2.37}, "angles_deg": {"Si109–F111–Zr99": 91, "O106–Zr99–F111": 73, "F111–Si109–O106": 67, "Zr99–O106–Si109": 118}, "imaginary_wavenumber_per_cm": 30, "bonded_neighbours_Å": {"Zr99": "F111 1.94, O96 2.09, O75 2.15, O78 2.17, O105 2.21, O102 2.32, O106 2.37", "O106": "Si109 1.60, Zr82 2.14, Zr99 2.37", "Si109": "F112 1.56, F110 1.58, F113 1.59, O106 1.60", "F111": "Zr99 1.94"}, "bader_charges_e": {"Zr99": 2.73, "O106": -1.55, "Si109": 3.37, "F111": -0.71, "sum over the atoms from the gas": 0.06}, "gap_eV": {"r²SCAN+rVV10": 4.17, "HSE06-D3(BJ)": 5.26}, "dipole_e_Å": -0.5}, {"state": "intermediate 2", "is": "a minimum", "energy_eV": -1.93, "lengths_Å": {"F111–Zr99": 1.94, "Si109–O106": 1.6, "Si109–F111": 2.69, "O106–Zr99": 2.33}}, {"state": "the path's end", "is": "a minimum", "energy_eV": -2.12, "lengths_Å": {"F111–Zr99": 1.95, "Si109–O106": 1.59, "Si109–F111": 2.91, "O106–Zr99": 2.34}, "bonded_neighbours_Å": {"Zr99": "F111 1.95, O96 2.11, O75 2.16, O78 2.18, O105 2.20, O102 2.29, O106 2.34", "O106": "Si109 1.59, Zr82 2.18, Zr99 2.34", "Si109": "F113 1.56, F110 1.59, F112 1.61, O106 1.59", "F111": "Zr99 1.95"}, "bader_charges_e": {"Zr99": 2.73, "O106": -1.55, "Si109": 3.37, "F111": -0.72, "sum over the atoms from the gas": 0.05}, "gap_eV": {"r²SCAN+rVV10": 4.17, "HSE06-D3(BJ)": 5.26}, "dipole_e_Å": -0.41, "other_bonds_since_the_reactants": "Zr92–F112 formed"}]}, "structures": {"about": "Positions in Å of the reacting groups and the atoms that hold them, with the vacuum along +z. The minima and saddles are r²SCAN+rVV10's. The slab is periodic in its plane, so two bonded atoms may be printed a cell apart.", "the path's start": "O75 -0.30 2.59 12.39; O78 -3.04 3.63 12.68; Zr82 1.52 1.72 13.24; Zr88 2.01 5.74 13.44; Zr92 -1.80 -0.41 13.66; O96 -0.01 5.14 13.46; Zr99 -1.27 3.59 13.92; O102 -2.40 1.65 14.30; O105 -2.37 5.48 14.32; O106 0.59 2.71 14.86; Si109 0.99 3.69 16.12; F110 2.58 3.32 16.20; F111 -0.73 4.22 15.98; F112 0.71 3.40 17.64; F113 1.40 5.25 15.66", "saddle 1": "O75 -0.28 2.58 12.41; O78 -3.05 3.63 12.70; Zr82 1.52 1.72 13.22; Zr88 2.00 5.74 13.43; Zr92 -1.80 -0.41 13.66; O96 0.00 5.14 13.52; Zr99 -1.29 3.60 13.97; O102 -2.40 1.62 14.28; O105 -2.38 5.51 14.29; O106 0.68 2.71 14.90; Si109 1.15 3.56 16.17; F110 2.71 3.24 16.36; F111 -1.07 3.96 15.95; F112 0.63 3.32 17.62; F113 1.33 5.13 15.80", "saddle 2": "O75 -0.26 2.61 12.43; O78 -3.06 3.64 12.71; Zr82 1.51 1.74 13.24; Zr88 2.01 5.75 13.39; Zr92 -1.81 -0.41 13.65; O96 0.04 5.17 13.72; Zr99 -1.32 3.61 14.01; O102 -2.41 1.57 14.21; O105 -2.38 5.53 14.29; O106 0.68 2.74 14.94; Si109 1.16 3.32 16.35; F110 2.70 3.07 16.57; F111 -1.56 3.59 15.94; F112 0.45 2.73 17.60; F113 1.06 4.91 16.35", "the path's end": "O75 -0.21 2.74 12.40; O78 -3.05 3.67 12.70; Zr82 1.53 1.76 13.20; Zr88 2.02 5.75 13.38; Zr92 -1.82 -0.40 13.67; O96 0.12 5.17 13.93; Zr99 -1.32 3.63 14.03; O102 -2.40 1.60 14.10; O105 -2.36 5.55 14.29; O106 0.44 2.41 14.97; Si109 0.24 1.35 16.14; F110 1.47 0.34 16.16; F111 -1.77 3.45 15.91; F112 -1.01 0.35 15.98; F113 0.14 1.96 17.57"}, "notes_on_the_results": {"doubts": ["The bond Si109–O106 is already made at the path's start, so the reagent is chemically bound there. No saddle was located for that bond's forming."]}, "run_times": ["search for a molecule's low forms with the learned potential OrbMol-v2 (5 atoms): 18 s on 8 vCPUs (AMD EPYC).", "search for the step's paths with the learned potential PET-MAD and D3(BJ) (113 atoms): 4,965 s on 16 vCPUs (Intel Xeon).", "r²SCAN+rVV10 relaxation, with the learned potential PET-MAD choosing the steps, 10 runs (108 to 113 atoms): 32 to 118 s each on 16 vCPUs (AMD EPYC, AMD EPYC 9755, Intel Xeon).", "r²SCAN+rVV10 single point, with a search for lower electronic states, 16 runs (108 to 113 atoms): 66 to 285 s each on 16 vCPUs (AMD EPYC, AMD EPYC 9755, Intel Xeon).", "r²SCAN+rVV10 relaxation of a molecule in the DFT code, with the learned potential PET-MAD choosing the steps (5 atoms): 31 s on 8 vCPUs (AMD EPYC).", "r²SCAN+rVV10 single point of a molecule in the DFT code, with a search for lower electronic states (5 atoms): 36 s on 8 vCPUs (Intel Xeon).", "r²SCAN+rVV10 search for saddles and their ends in the DFT code, with the learned potential PET-MAD choosing the steps, 2 runs (113 atoms): 5,630 to 5,735 s each on 16 vCPUs (Intel Xeon).", "search for the lowest product with the learned potential PET-MAD and D3(BJ) (113 atoms): 640 s on 16 vCPUs (AMD EPYC).", "rev-vdW-DF2 single point, with a search for lower electronic states, 3 runs (108 to 113 atoms): 32 to 127 s each on 16 vCPUs (AMD EPYC, AMD EPYC 9755).", "RPBE single point, with a search for lower electronic states, 3 runs (108 to 113 atoms): 24 to 92 s each on 16 vCPUs (AMD EPYC, AMD EPYC 9755).", "HSE06-D3(BJ) single point, with a search for lower electronic states, 2 runs (113 atoms): 18 to 30 s each on one H100.", "ωB97M-V single point, with a search for lower electronic states, 2 runs (113 atoms): 47 to 54 s each on one H100.", "rev-vdW-DF2 single point of a molecule in the DFT code, with a search for lower electronic states (5 atoms): 19 s on 8 vCPUs (Intel Xeon).", "RPBE single point of a molecule in the DFT code, with a search for lower electronic states (5 atoms): 7 s on 8 vCPUs (AMD EPYC).", "HSE06-D3(BJ) single point of a molecule in the DFT code, with a search for lower electronic states (5 atoms): 25 s on 8 vCPUs (AMD EPYC).", "ωB97M-V single point of a molecule in the DFT code, with a search for lower electronic states (5 atoms): 38 s on 8 vCPUs (AMD EPYC).", "HSE06-D3(BJ) single point, with a search for lower electronic states (108 atoms): 20 s on one H200.", "ωB97M-V single point, with a search for lower electronic states (108 atoms): 36 s on one H200.", "rev-vdW-DF2 single points on 4 structures in the DFT code, with a search for lower electronic states (113 atoms): 394 s on 16 vCPUs (AMD EPYC 9755).", "RPBE single points on 4 structures in the DFT code, with a search for lower electronic states (113 atoms): 141 s on 16 vCPUs (AMD EPYC).", "HSE06-D3(BJ) single points on 4 structures in the DFT code, with a search for lower electronic states (113 atoms): 88 s on one H100.", "ωB97M-V single points on 4 structures in the DFT code, with a search for lower electronic states (113 atoms): 173 s on one H100.", "r²SCAN+rVV10 force constants by finite differences in the DFT code, 5 runs (108 to 113 atoms): 309 to 2,190 s each on 16 vCPUs (AMD EPYC, Intel Xeon).", "r²SCAN+rVV10 force constants by finite differences in the DFT code (5 atoms): 88 s on 8 vCPUs (AMD EPYC)."]}